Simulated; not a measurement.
{"series": "The intrinsic stacking fault on (1 1 1) in zinc-blende Ga(1−x)Al(x)P", "what_changes": "the composition", "about": "These values are gathered from the members' own records, and the series may have further members that aren't given here. A pair of members is compared in the methods that have both. The methods disagree on it if two put it in opposite orders, each by more than any stated margin, and it's otherwise too close to tell if one is within that margin. Signs are counted likewise. A percentage is null where the mean size is within the margin. Agreement between methods doesn't show that they're right.", "quantities": [{"quantity": "the fault's energy, in mJ/m²", "methods_and_checks": ["r²SCAN relaxed a member in our DFT code, with plane waves and PAW, and any other functional is a single point on that structure, scaled to its own volume but for HSE06 and TASK. The changes from the pure host missed their check against six measured alloys, of Cu, Ag, Ni and Ge. All fell, as measured, but five fell too far, and the median error was 91% (19 mJ/m²). In Cu that can take the energy below zero, where the measured ones stay positive. The one semiconductor was GeSi, whose measured change is within its own error. Real alloys needn't be random."], "members": [{"member": "x = 0", "r2SCAN": 47.0, "HSE06": 39.4, "PBEsol": 38.6}, {"member": "x = 0.25", "note": "Its 3 quasirandom cells span 0.0 mJ/m².", "r2SCAN": 40.4, "HSE06": 34.1, "PBEsol": 30.9}, {"member": "x = 0.5", "note": "Its 3 quasirandom cells span 0.0 mJ/m².", "r2SCAN": 34.1, "HSE06": 29.0, "PBEsol": 23.8}, {"member": "x = 0.75", "note": "Its 3 quasirandom cells span 0.0 mJ/m².", "r2SCAN": 28.1, "HSE06": 24.0, "PBEsol": 17.1, "r2SCAN in VASP": 29.3}], "agreement": {"margin": 3.0, "all methods": {"on_each_member's_sign": {"agree": 4, "disagree": 0}, "on_each_pair's_order": {"agree": 6, "disagree": 0}}, "HSE06 against r2SCAN": {"on_each_member's_sign": {"agree": 4, "disagree": 0}, "on_each_pair's_order": {"agree": 6, "disagree": 0}, "mean_difference": -5.78, "mean_absolute_difference_as_percent_of_the_mean_size": 15.4, "mean_absolute_difference_in_changes_between_members_as_percent_of_their_mean_size": 18.6}, "PBEsol against r2SCAN": {"on_each_member's_sign": {"agree": 4, "disagree": 0}, "on_each_pair's_order": {"agree": 6, "disagree": 0}, "mean_difference": -9.8, "mean_absolute_difference_as_percent_of_the_mean_size": 26.2, "mean_absolute_difference_in_changes_between_members_as_percent_of_their_mean_size": 13.7}}}]}